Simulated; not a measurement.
{"formula": "CrNb4S8", "space_group": "P6_3/mmc", "property": "surface energy and work function", "of": {"face": "(0 0 0 1)", "termination": "half a plane of Cr, with 4 S at 1.46 Å beneath it as cut"}, "method": {"name": "r²SCAN on a slab", "program": "dft", "known_error": "In our r²SCAN tests on four faces of Fe and Ni, work functions were 0.25 to 1.0 eV too low, and Fe's mean surface energy matched measurement; other magnets' are untested."}, "notes": ["The slab was started in the crystal's magnetic order, and no other was tried at the face.", "The surface stress is rough: in our test on one face of a metal, it went from 0.8 to 1.9 N/m with the mesh and the thickness.", "The moments are sizes, for each element's outermost atoms, however deep those lie. Each is within a sphere whose radius is about 0.4 of its atom's shortest bond, so a change in that bond at the face changes the value by that alone.", "The cut leaves half of one plane on each side, and a face that ends in a whole plane can have very different values.", "The cut breaks 7.8 Cr–S (2.42 Å) and 2.6 Cr–Nb (3.03 Å) bonds per nm², for the two new faces together.", "The slab is bare and stoichiometric. A learned potential (PET-OMat) chose its cut and starting positions, from which r²SCAN relaxed it. A reconstruction may have been missed, and no other thickness was tried.", "The remaining notes are on the crystal's structure and ground state.", "Without a U, r²SCAN can turn an insulating sulfide or selenide with moments into a metal, as r²SCAN did GaV₄S₈ in our tests, though most such metals had no gap in HSE06 either.", "r²SCAN can give a metal moments that are too large, or that the real one lacks, and can choose the wrong order."], "values": {"surface_energy_J_per_m2": 0.64, "work_function_eV": 4.53, "tensile_surface_stress_averaged_over_directions_N_per_m": -0.5, "outer_atoms_move_out_from_slab_middle_A": {"Cr": -0.15}, "moment_within_spheres_of_topmost_atoms_μB": {"Cr": 3.55}, "their_moment_within_spheres_in_the_crystal_μB": {"Cr": 2.69}}, "structure": {"cell": {"a": 6.682, "c": 12.106}, "sites": [["Cr", "2a", 0, 0, 0], ["Nb", "2b", 0, 0, 0.25], ["Nb", "6h", 0.4937, 0.9874, 0.25], ["S", "4f", "1/3", "2/3", 0.1185], ["S", "12k", 0.1661, 0.3322, 0.6212]], "relaxed_in": "r²SCAN", "starting_structure": "a calculated one from the Materials Project", "slab": {"atoms": 52, "thickness_A": 12.1, "surface_cell": {"a": 6.68, "b": 11.58, "gamma": 90.0}}}, "ground_state": {"method": "r²SCAN", "program": "dft", "energy_above_hull_meV_per_atom": 0, "magnetic_order": "antiferromagnetic"}, "notes_on_the_results": {"notes": ["Another cut of this face gives 0.69 J/m², as the mean of its two sides."]}, "run_times": {"this_property": ["The learned potential PET-OMat, first guess at the structure, which DFT may not use (52 atoms): 14 s on 4 vCPUs (AMD EPYC).", "The learned potential PET-OMat, screening and relaxations of candidate slabs, 5 runs: from 9 s (at most 96 atoms) to 5.2 min (at most 159 atoms, 6 faces) on 16 vCPUs, summing to 11 min.", "r²SCAN relaxation in a fixed cell, 4 runs (spin-polarised, cell with vacuum): from 1.9 min (52 atoms, 18 k-points, 6 steps) to 23 min (104 atoms, 9 k-points, 15 steps) on 16 vCPUs (AMD EPYC), summing to 33 min.", "r²SCAN single point, 7 runs (spin-polarised): from 91 s (52 atoms, 270 k-points) to 9.6 min (104 atoms, 20 k-points, cell with vacuum) on 16 vCPUs (AMD EPYC), summing to 25 min.", "Together these used 19 vCPU-hours.", "These runs were for 4 cuts of its faces together."]}}